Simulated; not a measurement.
{"material": "Fe(110) on KCl(110) (rock salt structure)", "family": "metal films on oxides and halides", "design": {"metal": "Fe(110)", "substrate": "KCl(110)"}, "interface": "Fe(110) on KCl(110) (rock salt structure)", "metal_structure": "bcc", "model": "A clean film on a clean face, at 0 K. It is strained to a common cell with at least six of its atoms to a layer, and never to a smaller one or a multiple of that, even where the two lattices match, so it usually meets the face at many different sites. The work of adhesion is the work to part them, or twice the metal's surface energy if that is less. The contact angle follows from it by the Young–Dupré equation.", "method": "r²SCAN+rVV10 with PAW at 450 eV, in the DFT code. The learned potential PET-MAD searched for the face's reconstruction and the film's placing, and DFT relaxed the lowest that it found, with the ceramic's lower half held and the film's outer layers rigid. There is no dipole correction. Each material's crystal and surface energy, and an insulator's band edges, were calculated once beforehand, and aren't among this design's timed runs.", "check_against_measurements": {"summary": "The work of adhesion was compared with published wetting, mostly read at second hand (Harding 1970, Ogino 1973, Li 1992, Gladkikh 2015, and others). Nearly all is of liquid drops, whose works were divided by 0.78, the median ratio of the liquids' measured tensions to the calculated surface energies. On 46 pairs, changes were 0.73 J/m² off, against 0.84 for predicting none, but changes of substrate alone were no better than predicting none, and Fe, Co and Ni on silica came out about 1 J/m² too low. So the least change is supported only for a change of metal. A single contact angle, fitted to all pairs, does better, at 0.60. Pairs that reacted in the laboratory were left out, though some are allowed here, such as Ti on MgO. The angle was not scored, and the height and the barrier are unchecked. Three pairs that were found later, on Y₂O₃ and BaTiO₃, were missed by 0.4 to 0.6 J/m², and leave those figures nearly as they are. Only 16 of the listed crystals were compared, so the rest are unchecked, as are films of Sb, Bi and compounds.", "properties": {"work of adhesion": {"bar": "missed, with an error in a change of 0.73 J/m² where at most 0.45 was allowed, and 73% of signs right where 80% were needed", "least_change_taken_as_resolved": "0.8 J/m²"}}, "failed": {"a work of adhesion's change between two substrates": "an error in a change of 0.68 J/m², against a bar of 0.45 and 0.60 for predicting no change"}}, "warnings": ["PET-MAD has no spin and distorts iron films, so this placing is little better than random. A defect left in the film can lower the work by about 0.25 J/m².", "The pair was screened for reactions by a potential with no spin, which can miss this metal's."], "work_of_adhesion_J_per_m2": 0.6, "work_to_part_J_per_m2": 0.6, "work_to_part_before_sides_relax_J_per_m2": 0.72, "work_to_part_by_PET_MAD_J_per_m2": 0.56, "given_back_as_sides_relax_J_per_m2": {"film": 0.08, "ceramic": 0.03}, "contact_angle_degrees": 142, "metal_surface_energy_J_per_m2": 2.84, "ceramic_surface_energy_mean_of_both_faces_J_per_m2": 0.36, "first_layer_above_highest_ceramic_atom_angstrom": 2.53, "first_layer_to_nearest_ceramic_atom": {"Fe–K": {"least_angstrom": 3.11, "mean_angstrom": 3.66, "film_atoms": 19, "film_atoms_near_the_least": 7, "near_means_within_angstrom": 0.35}, "Fe–Cl": {"least_angstrom": 2.47, "mean_angstrom": 3.36, "film_atoms": 19, "film_atoms_near_the_least": 4, "near_means_within_angstrom": 0.35}}, "in_the_top_angstrom_of_a_cell_of_the_bare_face": "1 Cl and 1 K", "area_angstrom2": 110.0, "film_principal_strains": [0.0022, 0.0022], "angle_as_laid_between_film_shortest_in_plane_bond_and_face_shortest_repeat_degrees": 41.5, "k_mesh": [4, 2, 1], "electron_barrier_with_HSE06_edges_eV": 2.12, "ceramic_HSE06_gap_on_its_mesh_eV": 6.6, "barrier_range_over_the_middle_atoms_eV": 0.86, "barrier_definition": "The bulk's HSE06 conduction edge, lined up on the electrostatic potential at the slab's middle atoms, less the slab's r²SCAN+rVV10 Fermi level. The range is the span of those atoms' line-ups. That span is between single sites of a thin, relaxed slab, and isn't the mean's error. In 173 test designs the innermost atoms alone moved the mean by at most about 0.25 eV.", "bulk_HSE06_and_r2SCAN_edges_seconds_on_16_CPUs": 6, "structure_relaxed_by_PET_MAD": {"cell_angstrom": [[0.0, 6.235, 0.0], [-17.636, 0.0, 0.0], [0.0, 0.0, 25.997]], "elements": ["K", "K", "K", "K", "Cl", "Cl", "Cl", "Cl", "K", "K", "K", "K", "Cl", "Cl", "Cl", "Cl", "K", "K", "K", "K", "Cl", "Cl", "Cl", "Cl", "K", "K", "K", "K", "Cl", "Cl", "Cl", "Cl", "Fe", "Fe", "Fe", "Fe", "Fe", "Fe", "Fe", "Fe", "Fe", "Fe", "Fe", "Fe", "Fe", "Fe", "Fe", "Fe", "Fe", "Fe", "Fe", "Fe", "Fe", "Fe", "Fe", "Fe", "Fe", "Fe", "Fe", "Fe", "Fe", "Fe", "Fe", "Fe", "Fe", "Fe", "Fe", "Fe", "Fe", "Fe", "Fe", "Fe", "Fe", "Fe", "Fe", "Fe", "Fe", "Fe", "Fe", "Fe", "Fe", "Fe", "Fe", "Fe", "Fe", "Fe", "Fe", "Fe", "Fe", "Fe", "Fe", "Fe", "Fe", "Fe", "Fe", "Fe", "Fe", "Fe", "Fe", "Fe", "Fe", "Fe", "Fe", "Fe", "Fe", "Fe", "Fe", "Fe"], "positions_angstrom": [[-11.024, 3.114, 5.544], [-6.615, 3.114, 5.544], [-2.206, 3.114, 5.544], [-15.433, 3.114, 5.544], [-11.02, 6.231, 5.5], [-6.611, 6.231, 5.5], [-2.202, 6.231, 5.5], [-15.429, 6.231, 5.5], [-13.227, 0.0, 7.645], [-8.818, 0.0, 7.645], [-4.409, 0.0, 7.645], [0.0, 0.0, 7.645], [-13.227, 3.118, 7.645], [-8.818, 3.118, 7.645], [-4.409, 3.118, 7.645], [0.0, 3.118, 7.645], [-11.107, 3.172, 9.981], [-6.627, 3.096, 10.027], [-2.102, 2.962, 9.908], [-15.446, 3.06, 9.943], [-11.029, 0.062, 9.88], [-6.595, -0.02, 9.917], [-2.16, -0.16, 9.834], [-15.432, -0.059, 9.851], [-13.227, 6.11, 12.024], [-8.824, 6.539, 12.05], [-4.307, 5.812, 11.976], [-17.61, 6.133, 11.984], [-13.515, 2.963, 12.361], [-9.071, 3.433, 12.329], [-3.927, 2.66, 12.34], [0.23, 3.005, 12.514], [-17.485, 5.6, 14.868], [-18.921, 7.725, 15.048], [-20.74, 6.091, 15.036], [-19.326, 10.173, 14.814], [-21.313, 8.544, 14.673], [-23.119, 6.823, 14.843], [-22.629, 10.723, 15.031], [-24.448, 9.062, 15.029], [-26.24, 7.352, 15.092], [-28.191, 5.939, 14.927], [-24.897, 5.209, 14.844], [-26.888, 9.811, 14.7], [-29.003, 8.159, 14.922], [-30.846, 6.462, 15.037], [-29.608, 10.449, 14.966], [-31.484, 8.877, 14.68], [-33.226, 7.158, 14.818], [-32.819, 11.125, 14.975], [-16.979, 9.423, 14.86], [-16.63, 4.681, 16.687], [-17.217, 7.102, 16.586], [-19.086, 5.454, 16.597], [-18.455, 9.296, 16.677], [-20.404, 7.679, 16.666], [-22.236, 6.017, 16.715], [-20.913, 10.037, 16.534], [-22.776, 8.41, 16.565], [-24.657, 6.753, 16.608], [-26.587, 5.098, 16.516], [-24.083, 10.6, 16.729], [-25.961, 9.001, 16.672], [-27.766, 7.346, 16.704], [-29.483, 5.704, 16.742], [-28.364, 9.651, 16.61], [-30.523, 8.051, 16.653], [-32.408, 6.372, 16.709], [-31.282, 10.354, 16.572], [-33.016, 8.72, 16.553], [-17.75, 5.674, 18.478], [-18.678, 7.971, 18.478], [-20.534, 6.33, 18.478], [-19.606, 10.268, 18.478], [-21.462, 8.627, 18.478], [-23.319, 6.987, 18.478], [-22.39, 10.925, 18.478], [-24.247, 9.284, 18.478], [-26.103, 7.643, 18.478], [-27.96, 6.002, 18.478], [-25.175, 5.346, 18.478], [-27.032, 9.94, 18.478], [-28.888, 8.299, 18.478], [-30.744, 6.658, 18.478], [-29.816, 10.596, 18.478], [-31.672, 8.956, 18.478], [-33.529, 7.315, 18.478], [-32.601, 11.253, 18.478], [-16.821, 9.612, 18.478], [-16.357, 5.346, 20.496], [-17.286, 7.643, 20.496], [-19.142, 6.002, 20.496], [-18.214, 9.94, 20.496], [-20.07, 8.299, 20.496], [-21.926, 6.658, 20.496], [-20.998, 10.596, 20.496], [-22.855, 8.956, 20.496], [-24.711, 7.315, 20.496], [-26.567, 5.674, 20.496], [-23.783, 11.253, 20.496], [-25.639, 9.612, 20.496], [-27.496, 7.971, 20.496], [-29.352, 6.33, 20.496], [-28.424, 10.268, 20.496], [-30.28, 8.627, 20.496], [-32.137, 6.987, 20.496], [-31.208, 10.925, 20.496], [-33.065, 9.284, 20.496]]}, "structure_relaxed_by_DFT": {"cell_angstrom": [[0.0, 6.235, 0.0], [-17.636, 0.0, 0.0], [0.0, 0.0, 25.997]], "elements": ["K", "K", "K", "K", "Cl", "Cl", "Cl", "Cl", "K", "K", "K", "K", "Cl", "Cl", "Cl", "Cl", "K", "K", "K", "K", "Cl", "Cl", "Cl", "Cl", "K", "K", "K", "K", "Cl", "Cl", "Cl", "Cl", "Fe", "Fe", "Fe", "Fe", "Fe", "Fe", "Fe", "Fe", "Fe", "Fe", "Fe", "Fe", "Fe", "Fe", "Fe", "Fe", "Fe", "Fe", "Fe", "Fe", "Fe", "Fe", "Fe", "Fe", "Fe", "Fe", "Fe", "Fe", "Fe", "Fe", "Fe", "Fe", "Fe", "Fe", "Fe", "Fe", "Fe", "Fe", "Fe", "Fe", "Fe", "Fe", "Fe", "Fe", "Fe", "Fe", "Fe", "Fe", "Fe", "Fe", "Fe", "Fe", "Fe", "Fe", "Fe", "Fe", "Fe", "Fe", "Fe", "Fe", "Fe", "Fe", "Fe", "Fe", "Fe", "Fe", "Fe", "Fe", "Fe", "Fe", "Fe", "Fe", "Fe", "Fe", "Fe", "Fe"], "positions_angstrom": [[-11.024, 3.114, 5.544], [-6.615, 3.114, 5.544], [-2.206, 3.114, 5.544], [-15.433, 3.114, 5.544], [-11.02, 6.231, 5.5], [-6.611, 6.231, 5.5], [-2.202, 6.231, 5.5], [-15.429, 6.231, 5.5], [-13.227, 0.0, 7.645], [-8.818, 0.0, 7.645], [-4.409, 0.0, 7.645], [0.0, 0.0, 7.645], [-13.227, 3.118, 7.645], [-8.818, 3.118, 7.645], [-4.409, 3.118, 7.645], [0.0, 3.118, 7.645], [-11.049, 3.128, 9.957], [-6.62, 3.103, 9.922], [-2.209, 3.04, 9.989], [-15.432, 3.07, 9.874], [-11.034, 0.011, 9.836], [-6.612, -0.014, 9.83], [-2.197, -0.074, 9.844], [-15.428, -0.048, 9.822], [-13.238, 6.085, 11.921], [-8.827, 6.379, 11.901], [-4.41, 6.015, 11.902], [-17.61, 6.208, 11.917], [-13.365, 2.952, 12.229], [-8.809, 3.281, 12.21], [-4.506, 2.869, 12.32], [0.121, 3.092, 12.224], [-17.731, 5.543, 14.987], [-18.693, 7.801, 14.883], [-20.532, 6.193, 14.954], [-19.607, 10.162, 14.851], [-21.424, 8.476, 14.698], [-23.319, 6.825, 14.939], [-22.387, 10.813, 14.898], [-24.262, 9.136, 14.773], [-26.12, 7.468, 14.949], [-27.976, 5.857, 14.94], [-25.164, 5.227, 14.912], [-27.057, 9.804, 14.612], [-28.887, 8.128, 14.869], [-30.76, 6.518, 15.002], [-29.811, 10.481, 14.867], [-31.656, 8.833, 14.593], [-33.517, 7.158, 14.918], [-32.61, 11.143, 14.906], [-16.837, 9.459, 14.593], [-16.356, 5.178, 16.886], [-17.294, 7.499, 16.863], [-19.146, 5.845, 16.899], [-18.212, 9.777, 16.83], [-20.093, 8.15, 16.844], [-21.94, 6.507, 16.886], [-21.0, 10.438, 16.863], [-22.85, 8.802, 16.816], [-24.712, 7.16, 16.885], [-26.565, 5.505, 16.878], [-23.79, 11.084, 16.872], [-25.656, 9.449, 16.813], [-27.51, 7.817, 16.872], [-29.352, 6.169, 16.903], [-28.412, 10.101, 16.827], [-30.299, 8.478, 16.834], [-32.157, 6.838, 16.892], [-31.208, 10.759, 16.86], [-33.067, 9.132, 16.77], [-17.761, 5.492, 18.875], [-18.689, 7.789, 18.875], [-20.545, 6.148, 18.875], [-19.617, 10.086, 18.875], [-21.473, 8.445, 18.875], [-23.33, 6.804, 18.875], [-22.402, 10.742, 18.875], [-24.258, 9.102, 18.875], [-26.114, 7.461, 18.875], [-27.971, 5.82, 18.875], [-25.186, 5.164, 18.875], [-27.043, 9.758, 18.875], [-28.899, 8.117, 18.875], [-30.755, 6.476, 18.875], [-29.827, 10.414, 18.875], [-31.684, 8.773, 18.875], [-33.54, 7.133, 18.875], [-32.612, 11.071, 18.875], [-16.832, 9.43, 18.875], [-16.368, 5.164, 20.894], [-17.297, 7.461, 20.894], [-19.153, 5.82, 20.894], [-18.225, 9.758, 20.894], [-20.081, 8.117, 20.894], [-21.938, 6.476, 20.894], [-21.009, 10.414, 20.894], [-22.866, 8.773, 20.894], [-24.722, 7.132, 20.894], [-26.578, 5.492, 20.894], [-23.794, 11.07, 20.894], [-25.65, 9.43, 20.894], [-27.507, 7.789, 20.894], [-29.363, 6.148, 20.894], [-28.435, 10.086, 20.894], [-30.291, 8.445, 20.894], [-32.148, 6.804, 20.894], [-31.22, 10.742, 20.894], [-33.076, 9.102, 20.894]]}, "notes_on_the_results": {"warnings": ["The ceramic's top, from which the height is taken, is at its highest Cl, and 0.24 Å above the bare face's. Of the atoms in its outer 1 Å, 4 of 4 Cl have risen by 0.14 to 0.24 Å. The rest have kept their heights within 0.1 Å."]}, "run_times": ["search of a film's placings with PET-MAD (108 atoms): 83 s on 16 vCPUs (Intel Xeon).", "r²SCAN+rVV10 relaxation of a slab (108 atoms): 1,759 s on 60 vCPUs (AMD EPYC).", "r²SCAN+rVV10 relaxation of a slab, 6 runs (32 to 76 atoms): 20 to 1,076 s each on 16 vCPUs (AMD EPYC, Intel Xeon).", "r²SCAN+rVV10 levels of a slab (108 atoms): 117 s on 60 vCPUs (AMD EPYC)."]}